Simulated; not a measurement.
{"formula": "Zr2RuB6", "space_group": "Pbam", "property": "Bader charges", "method": {"name": "r²SCAN, with Bader's analysis of the density", "program": "our DFT code", "known_error": "In our tests on over 100 crystals, our DFT code's and VASP's mean charges of an element differed by 0.01 e in the median, and by about 0.3 e at most, in perchlorates, where our DFT code's match a calculation with all the electrons."}, "notes": ["Sites are numbered by element in the order of the structure's list, and are given only where an element's atoms differ by 0.05 e or more.", "A Bader charge is not an oxidation state: in a salt it's usually smaller, and in an alloy it also counts how the atoms share the space.", "Our own script averages the atoms' charges, and gives any maximum of the density on a bond between two like atoms of a non-metal or metalloid to those atoms.", "Electrons between the atoms, as in an electride, count as an atom's unless the density has a maximum there."], "structure": {"cell": {"a": 8.98, "b": 11.247, "c": 3.47}, "sites": [["Zr", "4g", 0.0557, 0.128, 0], ["Zr", "4g", 0.1767, 0.4129, 0], ["Ru", "4g", 0.1421, 0.6793, 0], ["B", "4h", 0.0203, 0.2886, 0.5], ["B", "4h", 0.0523, 0.5642, 0.5], ["B", "4h", 0.1071, 0.9709, 0.5], ["B", "4h", 0.1328, 0.8172, 0.5], ["B", "4h", 0.2031, 0.2379, 0.5], ["B", "4h", 0.2491, 0.0783, 0.5]], "relaxed_in": "r²SCAN", "starting_structure": "a calculated one from the Open Quantum Materials Database"}, "values": {"mean_charges_e": {"Zr": 1.78, "Ru": -0.07, "B": -0.58}, "charges_of_unlike_sites_e": {"Zr1": 1.72, "Zr2": 1.84, "B1": -0.55, "B2": -0.45, "B3": -0.81, "B4": -0.56, "B5": -0.54, "B6": -0.58}, "mean_basin_volumes_Å3": {"Zr": 11.7, "Ru": 13.6, "B": 8.4}}, "ground_state": {"method": "r²SCAN", "program": "our DFT code", "energy_above_hull_meV_per_atom": 12, "magnetic_order": "none"}, "run_times": {"this_property": ["Our DFT code, r²SCAN single point with Bader charges (36 atoms, 240 k-points): 51 s on 16 vCPUs (Intel Xeon)."]}}